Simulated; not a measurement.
{"formula": "Rb2Bi2(SeO3)3F2", "space_group": "Cm", "property": "point defect", "of": {"defect": "F on O's site", "site": ["O", "2a", 0.9415, 0, 0.4246]}, "method": {"name": "r²SCAN supercell at one k-point, searched from several starting structures in PBEsol, corrected for its size, and set against HSE06's band edges", "program": "VASP 6.6.1, with our DFT code for the band edges and the permittivity, and pydefect 0.10.1 for the correction"}, "notes": ["Only the nearest neighbours are listed, so longer bonds may be left out. In such a compound of Bi, HSE06's gap may be too wide as well as too narrow, and the levels' depths err with it. The edges' error also passes into the formation energies of charged states, and of those with a shallow or localised carrier.", "The remaining notes are on the crystal's structure and ground state.", "With spin–orbit coupling a gap in r²SCAN is usually too narrow, so it needn't be nearer the real one than the gap without."], "caution": "Some of these results are doubtful; see the notes after them.", "structure": {"cell": {"a": 13.189, "b": 5.971, "c": 7.719, "beta": 92.91}, "sites": [["Rb", "2a", 0, 0, 0], ["Rb", "2a", 0.4246, 0, 0.3419], ["Bi", "2a", 0.1151, 0, 0.5226], ["Bi", "2a", 0.7115, 0, 0.1821], ["Se", "2a", 0.3088, 0, 0.8973], ["Se", "2a", 0.6117, 0, 0.7498], ["Se", "2a", 0.8432, 0, 0.5623], ["O", "2a", 0.1878, 0, 0.8135], ["O", "2a", 0.5843, 0, 0.9635], ["O", "2a", 0.9415, 0, 0.4246], ["O", "4b", 0.0378, 0.2849, 0.6683], ["O", "4b", 0.2723, 0.2842, 0.4775], ["O", "4b", 0.3092, 0.2237, 0.0357], ["F", "4b", 0.0973, 0.2522, 0.2669]], "relaxed_in": "r²SCAN", "starting_structure": "a measured one from the Crystallography Open Database"}, "values": {"host_band_gap_eV": 4.53, "stable_charges": [1, 0, -1], "further_charges_may_be_stable": true, "transition_levels": [{"charges": "+1/0", "above_valence_band_eV": 2.29, "below_conduction_band_eV": 2.24}, {"charges": "0/-1", "above_valence_band_eV": 2.63, "below_conduction_band_eV": 1.9}], "formation_energy_with_fermi_level_at_valence_band_top_eV": {"+1": -1.28, "0": 1.0, "-1": 3.63}, "formation_energy_with_fermi_level_in_mid_gap_eV": 0.98, "growth_for_these_energies": {"favours_the_defect": "most", "chemical_potentials_from_elements_at_0_K_eV": {"F": -2.69, "O": -1.1}, "in_equilibrium_with": ["elemental Se", "solid RbBi₂(SeO₃)F₅", "solid RbSeO₂F from Alexandria"]}, "opposite_growth": {"chemical_potentials_from_elements_at_0_K_eV": {"F": -3.15, "O": -1.1}, "in_equilibrium_with": ["solid Bi₂(SeO₃)₃ from the Materials Project", "solid Bi₂O₂(SeO₃) from the Materials Project", "solid Rb₂SeO₄ from the Materials Project"], "adds_to_formation_energy_eV": 0.46}, "unpaired_electrons": {"+1": 0, "0": 1, "-1": 0}, "capture_of_a_carrier": {"charge_before": 0, "captures": "hole", "zero_phonon_line_eV": 2.29, "relaxation_energy_eV": 1.38, "mean_phonon_energy_meV": 40, "huang_rhys_factor": 34.8, "classical_barrier_to_nonradiative_capture_eV": 0.15, "emission_peak_if_radiative_eV": 0.91, "emission_width_at_300_K_eV": 0.68}}, "ground_state": {"method": "r²SCAN", "program": "our DFT code", "energy_above_hull_meV_per_atom": 0, "magnetic_order": "none"}, "notes_on_the_results": {"notes": ["Charges from +1 to −3 were calculated, in a supercell of 54 atoms whose images lie 9.8 Å apart. There, at one mean-value k-point, away from Γ, VASP relaxed 20 defect structures with PBEsol, and then, with r²SCAN, the best at each charge that the defect held. A relaxation stops, often at its first step in the second functional, once it is predicted to gain under 4 meV more in the first or 8 meV in the second, and that gain is counted. One that runs out of steps may have up to 50 meV left. The size correction (after Kumagai and Oba) uses a static permittivity of 11 to 39 by axis. Of three sites it is on the one that is lowest at a charge of +1, by 0.05 and 0.06 eV in PBEsol. Its other charges were started only there, and on another site its levels may differ. Of the six sites that O has, only three were calculated.", "Aligned by the mean electrostatic potential, HSE06's valence-band top lies 0.51 eV below r²SCAN's, and its conduction-band bottom 0.27 eV above r²SCAN's, whose gap is 3.75 eV with the supercell's settings. These values leave out spin–orbit coupling, which narrows the ground state's gap by 0.69 eV. Unless it is said below, a deep level stays put while those edges move, so its depth changes by that edge's shift.", "At a charge of +1, it has 1 Se at 1.89 Å, where O had 1 Se at 1.72 Å and 1 Bi at 2.37 Å (of which 1 Bi is now 2.73 Å away). At a charge of 0, with one unpaired electron and 55% of the atoms' spin on one Se, it has 1 Bi at 2.22 Å, 1 Se at 2.60 Å, 2 F at 2.62 Å and 3 Rb at 2.94 to 3.04 Å, where O had 1 Se at 1.72 Å, 1 Bi at 2.37 Å and 2 Rb at 3.06 Å, and lies 0.4 Å off the site. At a charge of −1, it has 1 Bi at 2.19 Å, 3 Rb at 2.65 to 2.96 Å and 1 Se at 2.81 Å, where O had 1 Se at 1.72 Å, 1 Bi at 2.37 Å and 2 Rb at 3.06 Å (of which 1 Bi is now 3.67 Å away), and lies 1.3 Å off the site. At a charge of −3, it has 1 Bi at 2.21 Å and 3 Rb at 2.81 to 2.95 Å, where O had 1 Se at 1.72 Å, 1 Bi at 2.37 Å and 2 Rb at 3.06 Å (of which 1 Bi is now 3.51 Å away and 1 Se is now 3.29 Å away), and lies 1.0 Å off the site, and one Se atom has moved 1.4 Å away from the defect's site.", "At a charge of 0 the defect can capture a hole from the valence-band top, which frees 2.29 eV. The atoms then move, by 6.1 amu^½ Å in mass-weighted distance, and give 1.38 eV to phonons, so the emission peaks at 0.91 eV. Of that relaxation, 0.34 eV is the correction for the cell's size, mostly for the ions' polarisation beyond it. The motion and its forces are only those within the cell. By the forces that set off that motion, the phonons' mean energy is 40 meV, and so the Huang–Rhys factor is 35. That makes the band 0.55 eV wide at half its height in the cold, and 0.68 eV at 300 K. The two states' parabolas cross 0.15 eV up, which is the classical barrier to capture without light. Any error in HSE06's gap passes into these energies. Stiff modes rule the phonons' mean energy, so the Huang–Rhys factor is a lower bound. The hole is taken from its band's edge, though by this method it first traps itself in this crystal, by 0.72 eV, which would lower the zero-phonon line by as much. In our tests in GaN, this method's emission peaks were 0.15 to 0.9 eV too low.", "At a charge of −3, but for the move of the conduction-band bottom to HSE06's, electrons are bound hardly more deeply than in the perfect crystal, if at all, and may lie on the host. So that charge isn't counted. Whether a charge more negative than −1 is stable isn't known, since that turns on an energy that this method can't give.", "These numbers aren't settled, and are only for information. With the Fermi level at the valence-band top, the formation energy came out at 6.91 eV at a charge of −2 and 9.54 eV at −3. Counted from the valence-band top, the runs put the level (−1/−3) at 2.95 eV.", "F₂ and O₂ are taken as no richer than at 1000 K and 1 bar, and all else is at 0 K. With the Fermi level less than 1.28 eV above the valence-band top, or less than 0.90 eV below the conduction-band bottom, its energy is below zero, so it would form until it had pushed the Fermi level back.", "The remaining notes are on the crystal's structure and ground state.", "Without spin–orbit coupling, a wide gap in r²SCAN of an oxide of Bi is typically within about 10% of the measured edge of absorption."], "on_the_method": {"known_error": "This sort of defect wasn't checked systematically, but donors' levels deeper than 0.1 eV were 0.4 eV from measured ones on average, and anion vacancies' 0.6 eV; formation energies were 0.5 eV off for Schottky and Frenkel pairs, nearly all in halides, and a like calculation of neutral oxygen vacancies was 0.8 eV off."}}, "run_times": {"this_property": ["Our DFT code, r²SCAN single point (18 atoms, 36 k-points): 13 s on 4 vCPUs (AMD EPYC).", "Our DFT code, HSE06 single point with band energies (18 atoms, 30 k-points, bands at 3 k-points): 82 s on 16 vCPUs (AMD EPYC).", "Our DFT code, r²SCAN single point with band energies (18 atoms, 75 k-points, bands at 4 k-points): 53 s on 4 vCPUs (Intel Xeon).", "Our DFT code, r²SCAN DFPT Γ-point phonons, permittivity and Born charges with their ground state (18 atoms, 36 k-points, further k-points of its own for the field's response): 70 s on 16 vCPUs (AMD EPYC).", "pydefect, finite-size charge corrections, 23 runs: 2 to 4 s each on 4 vCPUs, summing to 57 s.", "Its runs, timed or not, include those on the perfect crystal, and any on an element, but not those behind its hull of competing phases."]}}